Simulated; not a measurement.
{"formula": "Cu2ScSb2O4Se2", "space_group": "I4/mmm", "property": "plasma frequency and Fermi velocity", "method": {"name": "r²SCAN+rVV10", "program": "The DFT code and BoltzTraP2 26.3.1", "known_error": "In our tests on 28 metals, its plasma frequencies missed the measured ones by 13% in the median and were mostly too high, most of all in the magnets Fe and FeSn, at 1.7 and 2.6 times the measured."}, "notes": ["BoltzTraP2 interpolated the bands from 335 irreducible k-points. The sums over the Fermi surface are at 300 K, without spin–orbit coupling. The plasma frequency is Drude's, unscreened. All electrons are taken to have one mean free path λ, which isn't calculated. Correlations that make electrons heavier are left out."], "values": {"plasma_frequency_eV": 2.06, "rms_fermi_velocity_1e5_m_per_s": 3.82, "resistivity_times_mean_free_path_1e-16_ohm_m2": 45.8, "lowest_plasma_frequency_eV": 0.6, "highest_plasma_frequency_eV": 2.48, "resistivity_times_mean_free_path_along_best_axis_1e-16_ohm_m2": 31.6, "resistivity_times_mean_free_path_along_worst_axis_1e-16_ohm_m2": 430}, "structure": {"cell": {"a": 3.689, "c": 24.229}, "sites": [["Cu", "4d", 0, 0.5, 0.25], ["Sc", "2a", 0, 0, 0], ["Sb", "4e", 0, 0, 0.4026], ["O", "8g", 0, 0.5, 0.053], ["Se", "4e", 0, 0, 0.1849]], "relaxed_in": "r²SCAN+rVV10", "starting_structure": "a calculated one from the Alexandria database"}, "ground_state": {"method": "r²SCAN+rVV10", "program": "dft", "energy_above_hull_meV_per_atom": 14, "magnetic_order": "none"}, "notes_on_the_results": {"notes": ["The plasma frequency is 2.48 eV in the ab plane and 0.60 along c, with a root mean square of 2.06. On their own k-mesh, these sums have 0.17 states per eV and atom at the Fermi level.", "The resistivity times λ is 31.6 × 10⁻¹⁶ Ω m² in the ab plane and 430 along c, with a harmonic mean of 45.8.", "The remaining notes are on the crystal's structure and ground state.", "The ground state's Fermi level lies about 0.4 eV below a gap of about 0.3 eV, with 1 hole between them for every 11 atoms."]}, "run_times": {"this_property": ["r²SCAN+rVV10 single point with band energies, 5 runs (11 atoms, 256 k-points): from 8 s (bands at 63 k-points) to 21 s (bands at 320 k-points) on 16 vCPUs (AMD EPYC), summing to 69 s.", "BoltzTraP2, band interpolation and Boltzmann transport, 3 runs (11 atoms, 3 bands): from 3 s (63 irreducible k-points) to 4 s (335 irreducible k-points) on 4 vCPUs (AMD EPYC), summing to 10 s.", "Together these used 19 vCPU-minutes."]}}